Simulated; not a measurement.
{"formula": "Sr6RuIr2O12", "space_group": "C2/m", "property": "Mössbauer parameters", "of": {"nucleus": "193Ir"}, "method": {"name": "r²SCAN", "program": "dft", "known_error": "These runs use the DFT code's usual PAW data, as the ground state did."}, "notes": ["The hyperfine field rests on the calculated magnetic order, leaves out its orbital and dipolar parts, which can be as large, and isn't given as a value. It has hardly been tested at this nucleus, and may be several times off.", "Spin–orbit coupling is left out, which can move the gradients at and beside Ir. In our tests it moved some heavy elements' by next to nothing, and Bi's in Bi₂Se₃ by over half.", "The gradients are those of the magnetic state, whose order, uneven filling of the orbitals or slight distortion can give a site a gradient or an asymmetry that the structure's symmetry forbids.", "The gradient at Ir depends on how its open d shell is filled, which spin–orbit coupling, left out here, can change. In our tests on four salts of Fe with nearly degenerate d orbitals, the splittings were mostly 1.6 to 3 times too large.", "The remaining notes are on the crystal's structure and ground state.", "Without a U, r²SCAN can turn an insulating oxide or halide with moments into a metal.", "The magnetic orders were compared without spin–orbit coupling, which is strong on Ru and Ir, and can change which is lowest.", "r²SCAN can give a metal moments that are too large, or that the real one lacks, and can choose the wrong order."], "caution": "The crystal's structure or ground state is in some doubt; see the notes after the results.", "values": {"sites": {"Ir": {"isomer_shift_mm_per_s": -1.24, "quadrupole_splitting_mm_per_s": -2.37, "Vzz_1e21_V_per_m2": -15.4, "asymmetry": 0.04, "Vzz_axis": "towards a neighbouring O", "contact_hyperfine_field_T": null}}}, "structure": {"cell": {"a": 16.554, "b": 5.518, "c": 6.918, "beta": 113.51}, "sites": [["Sr", "4i", 0.1188, 0, 0.7076], ["Sr", "4i", 0.2163, 0, 0.2921], ["Sr", "4i", 0.4511, 0, 0.7061], ["Ru", "2a", 0, 0, 0], ["Ir", "4i", 0.3343, 0, -0.0003], ["O", "4e", 0.25, 0.25, 0], ["O", "4i", 0.0536, 0, 0.3227], ["O", "4i", 0.2794, 0, 0.674], ["O", "4i", 0.3881, 0, 0.3254], ["O", "8j", 0.0825, 0.2485, 0.0002]], "relaxed_in": "r²SCAN", "starting_structure": "a calculated one from the Materials Project"}, "ground_state": {"method": "r²SCAN", "program": "dft", "energy_above_hull_meV_per_atom": 16, "magnetic_order": "ferromagnetic", "kind_of_order_is_decided_in_this_method": false}, "notes_on_the_results": {"notes": ["The parameters are for atoms at rest. Velocities are for the γ ray of 73 keV. The splitting has the sign of eQVzz, for the ground level's tabulated quadrupole moment Q of +751 mb (Stone, IAEA, INDC(NDS)-0833, 2021).", "At Ir the calculation gives a contact hyperfine field of −38.5 T, counted as positive along the crystal's net spin moment.", "By Löwdin's projections in the DFT code, Ir's d orbitals hold 7.04 electrons, and dxy + dx²−y² − (dxz + dyz)/2 − dz² is −0.23, with z along the axis of Vzz. These counts move charge from anions to cations, so they compare only between sites with like neighbours, and to about 0.03 electron. A positive imbalance makes Vzz more positive, but uneven p orbitals, which aren't counted, often outweigh it.", "The isomer shift is against Ir metal, from the density at the nucleus by a straight line that is fitted to the measured shifts of 7 sites. So few sites make the known error itself unsure, and five of them are complex ions, which we calculated in salts of our own choice.", "The remaining notes are on the crystal's structure and ground state.", "The magnetic order is undecided, since the lowest states are too close to rank with confidence."]}, "run_times": {"this_property": ["r²SCAN single point with electric field gradients (21 atoms, 720 k-points, spin-polarised): 3.5 min on 16 vCPUs (Intel Xeon).", "r²SCAN single point with electric field gradients on a coarser k-mesh as a check (21 atoms, 315 k-points, spin-polarised): 55 s on 16 vCPUs (Intel Xeon).", "r²SCAN single point (21 atoms, 360 k-points, spin-polarised): 1.7 min on 16 vCPUs (AMD EPYC).", "Together these used 97 vCPU-minutes."]}}